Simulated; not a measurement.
{"material": "amorphous SiO₂/largely crystalline HfO₂ with an oxide layer of Lu", "family": "dipole layers between amorphous silica and largely crystalline hafnia", "design": {"dopant": "Lu", "codopant": null, "share": 50}, "added_cations_1e14_per_cm2": {"Lu": 7.26}, "method": "Learned potentials made this structure. NEP89 quenched the two films, and PET-MAD relaxed them, and then, with every mass set to 25 u, melted the middle of the stack at 5000 K, held it at 3200 K for 4.5 ps, cooled it to 1400 K in 9 ps and then to 100 K, and relaxed it. r²SCAN at 500 eV (PAW, Γ point, dipole correction) then relaxed it for up to 12 steps, towards 0.12 eV/Å. Atoms tagged 0 stayed where the potentials put them, and those tagged 2 moved as one body. The undoped stacks' and crystalline oxides' values were calculated beforehand in the DFT code, with the same PAW files. A threshold shift is the vacuum step of a blank, which is the same stack with a layer of HfO₂, less this stack's.", "check_against_measurements": "This method missed its check: for six elements, differences between mean shifts were 0.32 V off, where 0.25 was allowed and predicting no change gives 0.44. That supports a large change's direction, and not its size. The other quantities are unchecked. No measured shift was compared for Lu.", "limits": "There is no silicon channel, gate metal or fixed charge, and the layer was put at the interface by hand. The potentials have no explicit long-range electrostatics. PET-MAD's energies favour large dipoles more than r²SCAN's do, so it probably exaggerates differences between layers. The slab's free faces can set its gap. The melt's height is fixed by an assumed volume for each oxide, which the added thickness mostly repeats.", "note": "This is one small glass. Its step scatters from glass to glass by 0.6 to 1.2 V, depending on the layer, so only the mean of many is a prediction. A state's shares are as the DFT code divides it among the atoms, and another division would give other shares.", "zero_of_the_shifts": "The blank only adds HfO₂ to HfO₂, which should shift nothing, yet its vacuum step lies 0.26 ± 0.05 V from that of the stack with no layer, for an unknown cause. So the zero of these shifts is unsure by about that much, and those from the blank were mostly more negative than the measured ones. This layer's mean shift is negative from the blank and positive from the stack with no layer, so the calculation doesn't show which way it moves a threshold.", "threshold_shift_of_all_cells_V": {"mean": -0.252, "standard_error": 0.076, "cells": 128, "mean_from_the_stack_with_no_layer": 0.013}, "r2SCAN": {"vacuum_step_hafnia_less_silica_eV": -2.18, "slab_gap_eV": 3.919, "highest_filled_state_shares": {"O": 0.9, "Si": 0.03, "Hf": 0.0, "Lu": 0.06}, "lowest_empty_state_shares": {"O": 0.4, "Si": 0.0, "Hf": 0.6, "Lu": 0.0}, "threshold_shift_V": 0.884, "largest_force_left_eV_per_angstrom": 0.068, "dopants": {"Lu": {"effective_coordination_number": 4.8, "oxygen_bond_angstrom": 2.198, "share_of_its_oxygens_on_Si": 0.63, "share_of_its_oxygens_on_Hf": 0.43}}, "Si_O_Si_bridges": 39, "oxygens_on_one_Si": 18, "O_O_bonds": 0}, "structure_from_the_learned_potentials": {"cell_angstrom": [10.5, 10.5, 29.0], "elements": "O O Si O O O O Si O O O Si O O O Si O Si Si O O O O O O O Si O Si Si O O O Si O O Si O Si O Si O O O O Si O O Si O Si O O O O Si O O Si O O Si Si O O Si Si O Si Si O O O O Hf O O O O O O O O O Hf Hf O Hf Hf O O Hf O Hf O O O Hf O Hf Hf O O O O O O Hf Hf O O O Hf Hf O O Hf O Hf O O Hf O O O Hf O O O O Hf Hf O Hf O O O Hf O O O O Hf Hf O Lu O O O O Lu Lu O O O O Lu O Lu O Lu Lu Lu O", "tags": "10001001100001100100101100100110101011111001100111110011100001001111001122121112221222121112211211212121222122111212121122221221111222112111212111111111111111111111", "positions_angstrom": [[6.461, 8.967, 9.917], [10.329, 9.98, 5.446], [3.38, 1.358, 6.149], [6.757, 5.049, 8.343], [2.015, 9.332, 12.111], [6.169, 8.656, 5.645], [4.841, 9.188, 7.828], [3.387, 8.565, 11.645], [4.502, 5.415, 13.004], [3.032, 5.545, 5.22], [8.821, 7.913, 5.522], [7.364, 7.682, 6.189], [7.902, 3.769, 6.374], [8.688, 7.391, 10.127], [3.289, 1.972, 10.465], [0.332, 0.782, 6.264], [10.494, 8.426, 7.554], [4.25, 2.031, 9.148], [10.331, 9.633, 8.643], [9.469, 2.91, 8.37], [9.459, 4.379, 10.887], [4.723, 3.605, 8.97], [4.864, 5.682, 10.383], [5.311, 0.812, 9.416], [10.488, 4.592, 6.666], [1.016, 7.548, 5.255], [10.202, 3.683, 9.656], [3.54, 8.05, 5.883], [9.413, 3.357, 6.809], [3.749, 5.566, 11.564], [6.071, 10.148, 15.071], [0.295, 0.471, 7.868], [9.232, 2.15, 12.889], [10.304, 8.426, 5.924], [2.848, 6.966, 11.442], [1.853, 0.997, 5.828], [0.928, 9.181, 13.266], [5.708, 4.919, 15.484], [0.23, 1.731, 13.43], [10.435, 7.882, 12.806], [4.406, 5.546, 14.639], [9.912, 2.078, 5.942], [6.963, 6.157, 5.885], [6.717, 3.923, 10.846], [0.635, 5.002, 9.119], [3.625, 4.202, 5.987], [1.872, 6.428, 7.386], [4.425, 8.698, 12.821], [7.846, 8.451, 9.245], [3.87, 9.181, 10.238], [5.86, 4.566, 9.661], [0.601, 8.997, 9.9], [3.558, 1.579, 7.756], [3.666, 2.724, 5.297], [0.387, 2.124, 14.948], [5.129, 9.682, 9.347], [1.517, 2.185, 12.545], [4.324, 0.111, 5.682], [2.386, 6.914, 5.902], [5.187, 4.408, 6.354], [7.48, 7.823, 7.788], [8.911, 7.636, 13.623], [4.714, 9.126, 6.226], [2.556, 3.998, 7.21], [9.222, 7.845, 15.232], [2.108, 2.81, 11.172], [5.465, 1.227, 14.718], [4.756, 8.913, 17.211], [6.7, 4.818, 6.731], [1.29, 4.928, 7.622], [9.931, 9.625, 20.147], [8.751, 9.795, 8.996], [6.398, 5.729, 23.715], [1.148, 8.483, 21.954], [4.564, 8.894, 19.267], [1.14, 5.755, 21.763], [3.037, 4.12, 20.163], [0.574, 6.276, 16.28], [5.654, 7.112, 19.049], [4.652, 8.484, 21.943], [4.65, 0.509, 21.758], [6.398, 0.478, 23.71], [1.256, 5.476, 18.839], [2.896, 5.73, 23.709], [9.901, 9.602, 22.252], [8.146, 1.766, 23.347], [10.324, 1.782, 19.344], [8.147, 7.014, 23.345], [1.107, 0.076, 19.247], [8.429, 3.627, 15.818], [5.084, 0.46, 18.563], [4.648, 1.767, 23.341], [4.647, 3.233, 21.952], [4.559, 2.056, 19.609], [5.88, 1.902, 16.199], [9.898, 8.167, 23.779], [7.441, 8.614, 17.529], [8.225, 1.88, 19.927], [6.396, 8.17, 23.767], [2.07, 5.113, 16.84], [4.648, 7.019, 23.336], [1.119, 3.409, 17.415], [6.396, 2.92, 23.776], [8.348, 0.543, 15.995], [1.144, 3.23, 21.952], [9.895, 5.725, 23.715], [8.154, 8.479, 21.954], [6.627, 10.434, 17.089], [9.893, 4.349, 22.245], [9.894, 2.918, 23.772], [7.99, 8.818, 13.128], [8.004, 3.262, 18.445], [8.19, 5.276, 19.425], [2.894, 4.351, 22.245], [0.56, 0.121, 17.311], [2.901, 8.169, 23.766], [1.263, 7.107, 19.86], [9.901, 0.477, 23.724], [8.173, 8.835, 19.407], [3.031, 4.85, 15.119], [2.895, 2.919, 23.772], [2.901, 9.602, 22.241], [8.153, 0.504, 21.767], [4.649, 5.754, 21.759], [5.064, 3.549, 18.366], [1.146, 1.766, 23.344], [2.902, 0.478, 23.709], [9.15, 7.049, 19.432], [3.217, 7.134, 19.92], [6.413, 4.833, 20.176], [6.672, 3.67, 16.836], [6.398, 4.351, 22.246], [8.144, 3.226, 21.952], [1.145, 7.016, 23.343], [9.789, 4.22, 20.16], [6.381, 9.294, 20.186], [8.145, 5.754, 21.763], [1.164, 3.393, 19.426], [1.131, 8.425, 18.429], [7.979, 0.367, 18.672], [1.143, 0.507, 21.763], [6.371, 2.072, 20.399], [6.404, 9.602, 22.241], [4.518, 5.473, 19.509], [0.004, 0.032, 13.374], [3.994, 9.218, 14.768], [8.588, 5.996, 13.566], [3.824, 5.828, 17.607], [3.936, 0.892, 14.526], [2.433, 1.728, 19.385], [8.063, 0.302, 13.886], [0.144, 7.134, 10.582], [1.663, 8.913, 14.706], [7.563, 5.645, 17.42], [6.493, 1.781, 13.606], [2.659, 4.347, 11.39], [0.397, 8.607, 16.436], [0.86, 2.677, 10.14], [8.071, 3.932, 12.386], [2.851, 9.692, 20.086], [5.747, 7.004, 16.915], [9.9, 1.904, 16.746], [9.092, 5.656, 15.768], [4.515, 7.104, 15.105]]}, "structure_after_r2SCAN": {"cell_angstrom": [10.5, 10.5, 29.0], "elements": "O O Si O O O O Si O O O Si O O O Si O Si Si O O O O O O O Si O Si Si O O O Si O O Si O Si O Si O O O O Si O O Si O Si O O O O Si O O Si O O Si Si O O Si Si O Si Si O O O O Hf O O O O O O O O O Hf Hf O Hf Hf O O Hf O Hf O O O Hf O Hf Hf O O O O O O Hf Hf O O O Hf Hf O O Hf O Hf O O Hf O O O Hf O O O O Hf Hf O Hf O O O Hf O O O O Hf Hf O Lu O O O O Lu Lu O O O O Lu O Lu O Lu Lu Lu O", "tags": "10001001100001100100101100100110101011111001100111110011100001001111001122121112221222121112211211212121222122111212121122221221111222112111212111111111111111111111", "positions_angstrom": [[6.466, 8.96, 9.907], [10.329, 9.98, 5.446], [3.38, 1.358, 6.149], [6.757, 5.049, 8.343], [2.08, 9.437, 12.006], [6.169, 8.656, 5.645], [4.841, 9.188, 7.828], [3.379, 8.599, 11.478], [4.502, 5.513, 12.738], [3.032, 5.545, 5.22], [8.821, 7.913, 5.522], [7.364, 7.682, 6.189], [7.902, 3.769, 6.374], [8.714, 7.368, 10.082], [3.358, 1.953, 10.447], [0.332, 0.782, 6.264], [10.494, 8.426, 7.554], [4.298, 2.027, 9.122], [10.331, 9.633, 8.643], [9.469, 2.91, 8.37], [9.447, 4.281, 10.885], [4.723, 3.605, 8.97], [4.795, 5.789, 10.161], [5.398, 0.838, 9.363], [10.488, 4.592, 6.666], [1.016, 7.548, 5.255], [10.206, 3.662, 9.641], [3.54, 8.05, 5.883], [9.413, 3.357, 6.809], [3.696, 5.638, 11.338], [6.093, 10.259, 14.664], [0.295, 0.471, 7.868], [9.229, 2.061, 12.617], [10.304, 8.426, 5.924], [2.771, 7.026, 11.244], [1.853, 0.997, 5.828], [0.942, 9.207, 13.077], [5.69, 5.026, 15.142], [0.218, 1.737, 13.21], [10.481, 7.907, 12.616], [4.361, 5.641, 14.346], [9.912, 2.078, 5.942], [6.963, 6.157, 5.885], [6.626, 4.028, 10.857], [0.603, 5.026, 9.106], [3.625, 4.202, 5.987], [1.872, 6.428, 7.386], [4.46, 8.652, 12.619], [7.854, 8.442, 9.24], [3.847, 9.271, 10.114], [5.825, 4.617, 9.619], [0.623, 8.999, 9.881], [3.558, 1.579, 7.756], [3.666, 2.724, 5.297], [0.346, 2.238, 14.697], [5.172, 9.715, 9.308], [1.528, 2.197, 12.39], [4.324, 0.111, 5.682], [2.386, 6.914, 5.902], [5.187, 4.408, 6.354], [7.48, 7.823, 7.788], [8.908, 7.674, 13.302], [4.714, 9.126, 6.226], [2.556, 3.998, 7.21], [9.145, 7.903, 14.921], [2.151, 2.824, 11.042], [5.475, 1.334, 14.328], [4.814, 9.026, 16.812], [6.7, 4.818, 6.731], [1.29, 4.928, 7.622], [9.972, 9.719, 19.758], [8.754, 9.792, 9.006], [6.438, 5.847, 23.312], [1.188, 8.601, 21.551], [4.607, 8.99, 18.873], [1.18, 5.873, 21.36], [3.081, 4.23, 19.77], [0.578, 6.407, 15.964], [5.702, 7.213, 18.651], [4.692, 8.602, 21.539], [4.691, 0.627, 21.354], [6.439, 0.596, 23.307], [1.304, 5.604, 18.51], [2.936, 5.848, 23.305], [9.941, 9.72, 21.848], [8.187, 1.884, 22.944], [10.357, 1.89, 19.058], [8.187, 7.132, 22.941], [1.143, 0.2, 18.878], [8.34, 3.722, 15.277], [5.131, 0.56, 18.178], [4.688, 1.885, 22.938], [4.687, 3.351, 21.549], [4.596, 2.142, 19.206], [5.888, 1.984, 15.824], [9.938, 8.285, 23.376], [7.489, 8.722, 17.148], [8.249, 2.001, 19.53], [6.436, 8.288, 23.363], [2.055, 5.233, 16.508], [4.688, 7.137, 22.933], [1.056, 3.548, 17.069], [6.436, 3.038, 23.372], [8.369, 0.602, 15.61], [1.184, 3.348, 21.548], [9.935, 5.843, 23.312], [8.194, 8.597, 21.551], [6.66, 10.526, 16.687], [9.933, 4.467, 21.841], [9.935, 3.036, 23.369], [7.997, 8.831, 12.753], [8.086, 3.332, 17.98], [8.231, 5.384, 19.007], [2.935, 4.469, 21.841], [0.496, 0.249, 16.986], [2.941, 8.287, 23.362], [1.341, 7.252, 19.496], [9.941, 0.595, 23.32], [8.205, 8.956, 19.018], [2.991, 4.919, 14.792], [2.936, 3.037, 23.368], [2.941, 9.72, 21.837], [8.194, 0.622, 21.363], [4.689, 5.872, 21.356], [5.116, 3.634, 17.974], [1.186, 1.884, 22.94], [2.942, 0.596, 23.305], [9.152, 7.164, 19.003], [3.284, 7.258, 19.535], [6.47, 4.931, 19.77], [6.663, 3.758, 16.423], [6.438, 4.469, 21.843], [8.184, 3.344, 21.548], [1.185, 7.134, 22.94], [9.811, 4.341, 19.759], [6.413, 9.402, 19.789], [8.185, 5.872, 21.359], [1.194, 3.506, 19.062], [1.199, 8.551, 18.054], [8.013, 0.49, 18.279], [1.184, 0.626, 21.359], [6.4, 2.194, 20.02], [6.445, 9.72, 21.838], [4.564, 5.57, 19.109], [0.002, 0.035, 13.219], [3.966, 9.315, 14.504], [8.609, 6.045, 13.278], [3.84, 5.912, 17.249], [3.948, 0.986, 14.16], [2.466, 1.846, 18.973], [8.052, 0.317, 13.497], [0.198, 7.071, 10.411], [1.657, 8.949, 14.527], [7.589, 5.721, 17.02], [6.524, 1.934, 13.256], [2.642, 4.388, 11.219], [0.283, 8.731, 16.145], [0.939, 2.688, 9.981], [7.984, 3.862, 12.384], [2.897, 9.805, 19.697], [5.812, 7.098, 16.526], [9.824, 2.016, 16.446], [9.133, 5.718, 15.409], [4.441, 7.184, 14.844]]}, "run_times": ["melt and quench of 2 cells with the learned potential PET-MAD, 64 runs (164 atoms): 2,737 to 4,659 s each on 4 vCPUs (AMD EPYC, Intel Xeon).", "r²SCAN relaxation, 128 runs (164 atoms): 130 to 1,307 s each on 16 vCPUs (AMD EPYC, Intel Xeon).", "HSE06 single point, 4 runs (164 atoms): 473 to 563 s each on 16 vCPUs (AMD EPYC)."]}